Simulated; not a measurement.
{"guest": "N", "face": "NbSi₂(10-12)", "about": "N in place of Si, from the face inwards. That bears on whether it gathers at the face of a growing film of NbSi2, or is buried in it. The face was cut from the crystal with a = 4.81, c = 6.61 Å, with Si outermost.", "method": "Plane-wave PAW DFT in VASP 6.6.1, with its usual datasets at 450 eV. rev-vdW-DF2 made the structures, from the proposals of the learned potential PET-MAD. RPBE, BEEF-vdW and r²SCAN+rVV10 are single points on those, with all lengths scaled to each one's own lattice. The face is an ideal one, in a small cell with no other defect, and energies are electronic unless they say otherwise. The slab is Nb24Si52, 10.2 Å thick with its lowest 24 atoms held, in a cell of 1.02 nm² by 23.9 Å. Its k-mesh is 2×2 shifted for structures and 4×3 shifted for energies, which are extrapolated from a Gaussian smearing of 0.2 eV, and have a dipole correction. The slab's runs have no spin, and each state was tested for a magnet from one start in rev-vdW-DF2. As the clean slab relaxed, an atom moved by 0.39 Å from the ideal cut. Against rev-vdW-DF2's, lengths are +0.5% in RPBE, +0.0% in BEEF-vdW, -0.4% in r²SCAN+rVV10. The guest is counted from NH3 less 3/2 H2, in the gas, and the atom that it replaces from solid Si, which needn't be in equilibrium with this compound.", "search": "One Si atom was replaced in each of 4 of its planes. At each site, PET-MAD relaxed 32 starts up to 1.5 Å off the site, and DFT the lowest one or two that stayed within 2.4 Å of it and left the other atoms on theirs. Any structure in which whole planes of the film had slid was set aside, even if lower, since these values are for the unfaulted film. The guest may be lower between the atoms, on top of the face, or where a neighbour has filled the site, none of which is sought here, and nor is any barrier.", "known_errors": ["Our check against measurements, mostly quoted ones, had only lone atoms in pure metals, with no halogen and only two on a lattice site. It added the interstitials' zero-point energies. For the deepest H's energy against the enthalpy of solution in the bulk, in 14 cases (H), rev-vdW-DF2 was off by a mean 0.11 eV (24% of their mean size), and by 21% in the changes between them, which met our mark. The first figure is 42% in RPBE, 52% in BEEF-vdW and 23% in r²SCAN+rVV10. For the face's state against the deepest, beside the enthalpy of segregation, in 15 cases (C, S, Si and H), rev-vdW-DF2 was off by a mean 0.29 eV (23% of their mean size), and by 56% in the changes between them, which missed our mark. The first figure is 25% in RPBE, 25% in BEEF-vdW and 30% in r²SCAN+rVV10. Those on a lattice site were off by 0.70 eV (50%) and 0.75 eV (79%), against measurements that we had marked beforehand as weak.", "In random samples, the differences between a case's states and tops moved by a mean 0.01 eV (1% of their mean size) and at most 0.10 eV, in 174 cases, with two more k-points each way in rev-vdW-DF2. Lone atoms' formation energies then moved by a mean 0.01 eV (1% of their mean size) and at most 0.14 eV, in 171 cases. The Bader charges' grid wasn't tested.", "Our DFT code, a second code with its own datasets, differed on the energies between states and tops by a mean 0.02 eV (1% of their mean size) and at most 0.14 eV, in 122 cases, and in r²SCAN+rVV10 by a mean 0.02 eV (1% of their mean size) and at most 0.15 eV, in 122 cases. It didn't repeat the formation energies.", "On lattice sites, a larger slab moved those differences in rev-vdW-DF2 by a mean 0.11 eV (13% of their mean size) and at most 0.53 eV, in 18 cases, and the formation energies by a mean 0.09 eV (5% of their mean size) and at most 0.59 eV, in 20 cases.", "Between the atoms, a larger slab moved those differences in rev-vdW-DF2 by a mean 0.08 eV (4% of their mean size) and at most 0.37 eV, in 9 cases, and the formation energies by a mean 0.05 eV (4% of their mean size) and at most 0.20 eV, in 9 cases.", "With three times the starts, on the same potential, 1 of 119 states and 1 of 15 tops were new or over 0.05 eV lower."], "sites": [{"site_under_the_outermost_atoms_Å": 0.0, "the_guest_lies": "beside or over the vacancy, rather than in it", "formation_energy_eV": {"rev-vdW-DF2": 1.12, "RPBE": 1.33, "BEEF-vdW": 1.06, "r²SCAN+rVV10": 1.19, "range": "0.27 eV, 23% of their mean size", "signs": "agree"}, "energy_over_that_at_4.1_Å_eV": {"rev-vdW-DF2": -1.88, "RPBE": -2.13, "BEEF-vdW": -2.22, "r²SCAN+rVV10": -2.05, "range": "0.34 eV, 16% of their mean size", "signs": "agree"}, "in_rev-vdW-DF2": {"move_off_the_site_Å": 1.57, "height_over_the_clean_face's_outermost_atoms_Å": 0.28, "nearest_neighbours_Å": {"Nb": [1.89, 1.92]}, "bader_charge_e": -1.13, "largest_move_of_a_film_atom_Å": 0.69, "it_and_its_neighbours_Å": "N 0.00 0.00 0.28; Nb 0.96 1.33 -0.67; Nb -0.20 -1.39 -1.03"}}, {"site_under_the_outermost_atoms_Å": 0.4, "the_guest_lies": "beside or over the vacancy, rather than in it", "formation_energy_eV": {"rev-vdW-DF2": 1.04, "RPBE": 1.31, "BEEF-vdW": 1.09, "r²SCAN+rVV10": 1.21, "range": "0.27 eV, 23% of their mean size", "signs": "agree"}, "energy_over_that_at_4.1_Å_eV": {"rev-vdW-DF2": -1.95, "RPBE": -2.14, "BEEF-vdW": -2.19, "r²SCAN+rVV10": -2.03, "range": "0.24 eV, 12% of their mean size", "signs": "agree"}, "in_rev-vdW-DF2": {"move_off_the_site_Å": 1.53, "height_over_the_clean_face's_outermost_atoms_Å": -0.19, "nearest_neighbours_Å": {"Nb": [1.91, 1.92]}, "bader_charge_e": -1.12, "largest_move_of_a_film_atom_Å": 0.2, "it_and_its_neighbours_Å": "N 0.00 0.00 -0.19; Nb -0.98 1.36 -1.10; Nb 0.16 -1.48 -1.40"}}, {"site_under_the_outermost_atoms_Å": 1.9, "the_guest_lies": "beside or over the vacancy, rather than in it", "formation_energy_eV": {"rev-vdW-DF2": 1.94, "RPBE": 2.44, "BEEF-vdW": 2.2, "r²SCAN+rVV10": 2.14, "range": "0.50 eV, 23% of their mean size", "signs": "agree"}, "energy_over_that_at_4.1_Å_eV": {"rev-vdW-DF2": -1.05, "RPBE": -1.02, "BEEF-vdW": -1.08, "r²SCAN+rVV10": -1.1, "range": "0.08 eV, 8% of their mean size", "signs": "agree"}, "in_rev-vdW-DF2": {"move_off_the_site_Å": 1.29, "height_over_the_clean_face's_outermost_atoms_Å": -0.64, "nearest_neighbours_Å": {"Si": [1.88, 1.9], "Nb": [2.16, 2.24]}, "bader_charge_e": -1.82, "largest_move_of_a_film_atom_Å": 0.14, "it_and_its_neighbours_Å": "N 0.00 0.00 -0.64; Si 0.39 -1.81 -0.32; Si 1.38 1.11 0.02; Nb -0.94 1.94 -0.77; Nb -2.03 -0.79 -1.17"}}, {"site_under_the_outermost_atoms_Å": 4.1, "the_guest_lies": "beside or over the vacancy, rather than in it", "formation_energy_eV": {"rev-vdW-DF2": 2.99, "RPBE": 3.45, "BEEF-vdW": 3.28, "r²SCAN+rVV10": 3.24, "range": "0.46 eV, 14% of their mean size", "signs": "agree"}, "in_rev-vdW-DF2": {"move_off_the_site_Å": 1.21, "height_over_the_clean_face's_outermost_atoms_Å": -3.18, "nearest_neighbours_Å": {"Si": [1.83], "Nb": [1.96, 2.27, 2.33]}, "bader_charge_e": -1.58, "largest_move_of_a_film_atom_Å": 0.2, "it_and_its_neighbours_Å": "N 0.00 0.00 -3.18; Si -0.16 -1.66 -2.44; Nb -0.02 1.01 -1.51; Nb 2.23 -0.37 -3.31; Nb -2.30 -0.35 -3.31"}}], "run_times": ["rev-vdW-DF2 single points on a crystal at several volumes in VASP, 2 runs (2 to 9 atoms): 395 to 774 s each on 16 vCPUs (AMD EPYC).", "RPBE single points on a crystal at several volumes in VASP, 2 runs (2 to 9 atoms): 23 to 153 s each on 16 vCPUs (AMD EPYC).", "BEEF-vdW single points on a crystal at several volumes in VASP, 2 runs (2 to 9 atoms): 395 to 795 s each on 16 vCPUs (AMD EPYC).", "r²SCAN+rVV10 single points on a crystal at several volumes in VASP, 2 runs (2 to 9 atoms): 367 to 637 s each on 16 vCPUs (AMD EPYC).", "a search with the learned potential PET-MAD, 5 runs (76 atoms): 61 to 132 s each on 16 vCPUs (AMD EPYC, Intel Xeon).", "rev-vdW-DF2 relaxation of a slab in VASP, with the learned potential PET-MAD choosing the steps, 8 runs (76 atoms): 677 to 1,444 s each on 16 vCPUs (AMD EPYC, Intel Xeon).", "rev-vdW-DF2 single point on a slab in VASP, with Bader's charges by critic2, 5 runs (76 atoms): 550 to 1,031 s each on 16 vCPUs (AMD EPYC).", "RPBE, BEEF-vdW and r²SCAN+rVV10 single points on a slab in VASP, 5 runs (76 atoms): 3,503 to 5,394 s each on 16 vCPUs (AMD EPYC).", "rev-vdW-DF2 test for spin in VASP, 5 runs (76 atoms): 903 to 4,580 s each on 16 vCPUs (AMD EPYC, Intel Xeon).", "rev-vdW-DF2 relaxation of a molecule, and its single points in four functionals, in VASP, 2 runs (2 to 4 atoms): 132 to 197 s each on 16 vCPUs (AMD EPYC, Intel Xeon)."]}